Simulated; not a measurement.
{"formula": "Mg11Ni4In9", "space_group": "Cmmm", "property": "plasma frequency and Fermi velocity", "method": {"name": "r²SCAN", "program": "The DFT code and BoltzTraP2 26.3.1", "known_error": "In our tests on 28 metals, its plasma frequencies missed the measured ones by 13% in the median and were mostly too high, most of all in the magnets Fe and FeSn, at 1.7 and 2.6 times the measured."}, "notes": ["BoltzTraP2 interpolated the bands from 9913 irreducible k-points. The sums over the Fermi surface are at 300 K, without spin–orbit coupling. The plasma frequency is Drude's, unscreened. All electrons are taken to have one mean free path λ, which isn't calculated. Correlations that make electrons heavier are left out."], "values": {"plasma_frequency_eV": 6.0, "rms_fermi_velocity_1e5_m_per_s": 8.35, "resistivity_times_mean_free_path_1e-16_ohm_m2": 12.0, "lowest_plasma_frequency_eV": 5.42, "highest_plasma_frequency_eV": 6.98, "resistivity_times_mean_free_path_along_best_axis_1e-16_ohm_m2": 9.49, "resistivity_times_mean_free_path_along_worst_axis_1e-16_ohm_m2": 13.9}, "structure": {"cell": {"a": 12.674, "b": 18.848, "c": 4.023}, "sites": [["Mg", "2a", 0, 0, 0], ["Mg", "4g", 0.3112, 0, 0], ["Mg", "4i", 0, 0.1668, 0], ["Mg", "4i", 0, 0.3738, 0], ["Mg", "8p", 0.2437, 0.337, 0], ["Ni", "8q", 0.1454, 0.4038, 0.5], ["In", "2c", 0.5, 0, 0.5], ["In", "8q", 0.1185, 0.2619, 0.5], ["In", "8q", 0.1431, 0.0794, 0.5]], "relaxed_in": "r²SCAN", "starting_structure": "a calculated one from the Alexandria database"}, "ground_state": {"method": "r²SCAN", "program": "dft", "energy_above_hull_meV_per_atom": 40, "magnetic_order": "none"}, "notes_on_the_results": {"notes": ["The plasma frequency is 6.98 eV along c, 5.48 along b and 5.42 along a, with a root mean square of 6.00. On their own k-mesh, these sums have 0.40 states per eV and atom at the Fermi level.", "The resistivity times λ is 9.49 × 10⁻¹⁶ Ω m² along c, 13.9 along b and 13.9 along a, with a harmonic mean of 12.0."]}, "run_times": {"this_property": ["r²SCAN single point with band energies, 27 runs (24 atoms, 90 k-points): from 17 s (bands at 36 k-points) to 4.2 min (bands at 901 k-points) on 16 vCPUs, summing to 50 min.", "BoltzTraP2, band interpolation and Boltzmann transport, 5 runs (24 atoms, 15 bands): from 4 s (36 irreducible k-points) to 24 s (1,387 irreducible k-points) on 4 vCPUs (AMD EPYC), summing to 57 s.", "BoltzTraP2, band interpolation and Boltzmann transport, 2 runs (24 atoms, 15 bands): 50 s (3,597 irreducible k-points) and 6.2 min (9,913 irreducible k-points) on 32 vCPUs.", "Together these used 17 vCPU-hours."]}}